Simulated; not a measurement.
{"formula": "Cs2CeGe2O6", "space_group": "R-3m", "property": "orbital make-up of the electronic states", "method": {"name": "r²SCAN+U (U = 1 eV on Ce), with Löwdin's projections of the states", "program": "dft", "known_error": "We haven't tested it with a U on an f shell, and without a U another choice of orbitals often changes a share by 10 to 60% of itself, and typically moves a centre by 0.1 eV, or by 0.3 for an early metal's d and 0.7 for a metal's p."}, "notes": ["The DFT code projects the states on free atoms' orbitals, made orthogonal by Löwdin's method, and our own script averages over energy, so counts and shares are approximate.", "A shell's centre is the mean energy of the middle 80% of its filled states, over all its element's atoms, and its marks are the means around their 10% and 90% points. Its count includes its share of the bonds, so a formally empty shell has one too.", "What a shell has below the lowest energy that is counted, as in the 2s bands of N, O and F, is left out, so its count can be short.", "Energies are from the valence-band top, and states are counted down to −12 eV, or −17 for Cs 5p and Ge 4s. A shell may have gaps between its marks, so its centre is a mean and needn't be a level. Weight in a distant band can pull a mark far out, and the centre too.", "The U lowers the filled states of the shell that it acts on and raises the empty ones, so these figures depend on its size.", "The shares of the highest filled and the lowest empty state are means over any states that are degenerate with them. Those within 0.3 eV can differ, since a flatter band nearby can outweigh that state.", "The rest of the states lies in shells that aren't named, such as most elements' outer s, or in no orbital, as between the atoms. Most metals' empty p shells aren't projected on, so their neighbours' counts and shares take in part of that weight.", "The empty d shell of Cs isn't projected on, so the other atoms' shares take in part of that weight.", "The d shell of Ce is wide enough to take in part of the neighbours' states, so its weight in the filled states can be too high.", "These states are calculated without spin–orbit coupling, which would split Ce 4f and Cs 5p.", "The remaining notes are on the crystal's structure and ground state.", "In our tests on UO₂, CeO₂ and CeF₃, the gap in r²SCAN+U was about 1 to 3 eV too narrow (against the measured gaps in Chen and Kaltsoyannis, J. Phys. Chem. C 126, 11426, 2022; Lukens et al., Chemical Science, 2023; and Itoh et al., Journal of Luminescence, 2009)."], "structure": {"cell": {"a": 6.147, "c": 18.333}, "sites": [["Cs", "6c", 0, 0, 0.2253], ["Ce", "3a", 0, 0, 0], ["Ge", "6c", 0, 0, 0.4329], ["O", "18h", 0.1576, 0.8424, 0.5977]], "relaxed_in": "r²SCAN+U (U = 1 eV on Ce)", "starting_structure": "a calculated one from the Alexandria database"}, "values": {"filled_shells": {"Cs 5p": {"electrons_per_atom": 5.9, "centre_eV": -7.13, "lower_mark_eV": -7.4, "upper_mark_eV": -6.0}, "Ce 5d": {"electrons_per_atom": 1.5, "centre_eV": -3.3, "lower_mark_eV": -6.7, "upper_mark_eV": -1.7}, "Ce 4f": {"electrons_per_atom": 0.8, "centre_eV": -1.84, "lower_mark_eV": -3.7, "upper_mark_eV": -0.3}, "Ge 4s": {"electrons_per_atom": 0.8, "centre_eV": -7.04, "lower_mark_eV": -10.6, "upper_mark_eV": -2.4}, "Ge 4p": {"electrons_per_atom": 1.4, "centre_eV": -3.86, "lower_mark_eV": -7.3, "upper_mark_eV": -1.2}, "O 2p": {"electrons_per_atom": 4.9, "centre_eV": -2.31, "lower_mark_eV": -5.0, "upper_mark_eV": -1.1}}, "shares_within_0.3_eV_of_the_valence_band_top_percent": {"O 2p": 60, "Ge 4p": 13, "Ce 4f": 9, "Ge 4s": 8, "Ce 5d": 3, "the rest": 8}, "shares_within_0.3_eV_of_the_conduction_band_bottom_percent": {"Ce 4f": 96, "O 2p": 3, "the rest": 1}, "shares_of_the_highest_filled_state_percent": {"O 2p": 59, "Ce 4f": 14, "Ge 4p": 13, "Ge 4s": 7, "the rest": 8}, "shares_of_the_lowest_empty_state_percent": {"Ce 4f": 99}}, "ground_state": {"method": "r²SCAN+U", "program": "dft", "energy_above_hull_meV_per_atom": 17, "magnetic_order": "none"}, "notes_on_the_results": {"notes": ["The highest energy at which Cs 5p holds most of the states is −6.63 eV, with no empty range between that and the next filled states."]}, "run_times": {"this_property": ["r²SCAN+U single point with density of states (11 atoms, 5×5×5 k-mesh, 11×11×11 k-mesh for the density of states): 15 s on 16 vCPUs (Intel Xeon)."]}}